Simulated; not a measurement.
{"formula": "Zr2CrZn16", "space_group": "R3m", "property": "relaxed structure and formation energy", "method": {"name": "r²SCAN", "program": "dft", "known_error": "On magnetic metals in our tests, it missed measured formation enthalpies by 0.08 eV per atom and volumes by 2% on average. Its competing phases and elements may have used any of our builds. Put on one zero, their energies agreed within 0.13 meV per atom in nine of ten, but about one magnetic run in fifty ended in another state."}, "notes": ["A learned potential took the relaxation's first steps, and DFT finished it. No distortion of lower symmetry was looked for, except any that an order of spins or orbitals brings, so the crystal may be unstable against one.", "The hull is built from a list of measured and predicted phases of these elements, in the same method. Most of those were relaxed by a learned potential and then loosely by DFT, which in a few left the potential's cell as it was.", "In our tests the cohesive energies of 22 transition metals missed by 0.4 eV per atom on average, and a compound carries its elements' errors in proportion.", "The states at the Fermi level are averaged over about 0.1 eV.", "A label such as Zr1 counts that element's sites, in the structure's order.", "Our list of phases has no other structure of this formula, so none was compared.", "r²SCAN puts the magnetic metals Cr, Fe and Co too low in energy beside many of their compounds, so one that has been made can seem unstable, most of all where that element is among its competing phases. In our tests, the formation energies of CoSb, Co₂P, Zr₂Co, HfCo₂, FeGe, FeSi and Cr₃Si lay about 0.1 to 0.2 eV per atom above measured ones, but those of Pt's alloys with Cr or Fe (CrPt₃, FePt, FePt₃ and Fe₃Pt) lay about as far below.", "r²SCAN can give a metal moments that are too large, or that the real one lacks, and can choose the wrong order."], "structure": {"cell": {"a": 8.735, "c": 12.789}, "sites": [["Zr", "3a", 0, 0, 0], ["Zr", "3a", 0, 0, 0.3251], ["Cr", "3a", 0, 0, 0.5642], ["Zn", "3a", 0, 0, 0.7714], ["Zn", "9b", 0.1642, 0.8358, 0.1417], ["Zn", "9b", 0.167, 0.833, 0.4929], ["Zn", "9b", 0.1755, 0.8245, 0.8423], ["Zn", "18c", 0.0353, 0.3685, 0.3257]], "relaxed_in": "r²SCAN", "before_relaxation": {"source": "a calculated one from the Alexandria database", "space_group": "R3m", "cell": {"a": 8.828, "c": 12.989}, "sites": [["Zr", "3a", 0, 0, 0], ["Zr", "3a", 0, 0, 0.3307], ["Cr", "3a", 0, 0, 0.5636], ["Zn", "3a", 0, 0, 0.7703], ["Zn", "9b", 0.1663, 0.8337, 0.1391], ["Zn", "9b", 0.1672, 0.8328, 0.4937], ["Zn", "9b", 0.1787, 0.8213, 0.8443], ["Zn", "18c", 0.0373, 0.3703, 0.3258]]}}, "values": {"formation_energy_eV_per_atom": -0.16, "energy_above_hull_meV_per_atom": 38, "cohesive_energy_eV_per_atom": 2.18, "band_gap_eV": 0.0, "states_at_fermi_level_per_eV_per_atom": 0.24, "unenhanced_sommerfeld_coefficient_mJ_per_K2_per_mol_of_atoms": 0.56, "density_g_per_cm3": 7.55, "volume_Å3_per_atom": 14.83, "magnetic_order": "ferromagnetic", "kind_of_order_is_decided_in_this_method": true, "net_moment_μB_per_formula_unit": 4.28, "dimensions_of_bonding": 3, "is_polar": true, "nearest_neighbours_Å": {"Zn–Zn": 2.48, "Cr–Zn": 2.65, "Zr–Zn": 2.92, "Zr–Cr": 3.06}, "neighbours": {"Zr1": "19 Zn at 2.92 to 3.36 Å", "Zr2": "1 Cr at 3.06 Å and 18 Zn at 3.06 to 3.42 Å", "Cr": "13 Zn at 2.65 to 2.87 Å and 1 Zr at 3.06 Å", "Zn1": "12 Zn (3 at 2.61, 3 at 2.81 and 6 at 2.97 Å), 1 Cr at 2.65 Å and 1 Zr at 2.92 Å", "Zn2": "8 Zn at 2.48 to 2.71 Å, 1 Cr at 2.80 Å and 3 Zr (1 at 3.07, 1 at 3.20 and 1 at 3.42 Å)", "Zn3": "9 Zn at 2.51 to 2.61 Å, 1 Cr at 2.69 Å and 2 Zr at 3.31 and 3.36 Å [icosahedron]", "Zn4": "9 Zn at 2.48 to 2.81 Å and 3 Zr (1 at 3.06, 1 at 3.28 and 1 at 3.34 Å)", "Zn5": "9 Zn at 2.51 to 2.97 Å, 1 Cr at 2.87 Å and 2 Zr at 3.08 Å"}, "lowest_mixture_of_other_formulas": [{"formula": "Zr5Zn39", "space_group": "C2/m", "share_of_atoms": 0.731, "formation_energy_eV_per_atom": -0.203, "structure_is_from": "the Materials Project"}, {"formula": "CrZn2", "space_group": "P6_3/mmc", "share_of_atoms": 0.158, "formation_energy_eV_per_atom": -0.114, "structure_is_by_analogy": true}, {"formula": "ZrZn4", "space_group": "Fm-3m", "share_of_atoms": 0.111, "formation_energy_eV_per_atom": -0.284, "structure_is_by_analogy": true}], "energy_above_that_mixture_meV_per_atom": 38}, "notes_on_the_results": {"notes": ["The formation energy is relative to ω-Zr (lower in r²SCAN than its usual form), antiferromagnetic bcc Cr and hcp Zn."]}, "run_times": {"relaxation_and_ground_state": ["The learned potential PET-OMat, first guess at the structure, which DFT may not use (19 atoms): 10 s on 4 vCPUs (AMD EPYC).", "r²SCAN single point, 2 runs (19 atoms, spin-polarised): 30 s (32 k-points) and 59 s (112 k-points, light settings) on 4 vCPUs (Intel Xeon).", "r²SCAN single point, 7 runs (spin-polarised): from 25 s (19 atoms, 128 k-points, light settings) to 6.8 min (38 atoms, 200 k-points) on 16 vCPUs, summing to 12 min.", "r²SCAN relaxation, 2 runs (spin-polarised): 24 s (19 atoms, 175 k-points, 5 steps) and 4.7 min (38 atoms, 200 k-points, 3 steps) on 16 vCPUs.", "r²SCAN single point with band energies (19 atoms, 400 k-points, bands at 98 k-points, spin-polarised): 38 s on 16 vCPUs (AMD EPYC).", "Together these used 4.9 vCPU-hours."]}}